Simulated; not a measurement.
{"series": "A free film of a compound in the phase polar orthorhombic (Pca2₁) with (001) faces, 12 layers of cations thick, at its crystal's own lattice, bare", "what_changes": "the compound", "about": "These values are gathered from the members' own records, and the series may have further members that aren't given here. A pair of members is compared in the methods that have both. The methods disagree on it if two put it in opposite orders, each by more than any stated margin, and it's otherwise too close to tell if one is within that margin. Signs are counted likewise. A percentage is null where the mean size is within the margin. Agreement between methods doesn't show that they're right.", "quantities": [{"quantity": "the film's energy over the compound's usual crystal, in meV per cation", "methods_and_checks": ["Single points, in VASP unless another code is named, on r²SCAN+rVV10 structures that the learned potential PET-MAD searched, at 0 K with static nuclei. One-shot HSE06 is HSE06's energy and levels on r²SCAN+rVV10's orbitals, without self-consistency. r²SCAN+rVV10's bare surface energies, as means over Wulff shapes, against 17 measured on oxides, nearly all by calorimetry on powders: 28% off on average (our mark is 25%), and 7 are too large in size; the changes between them are 79% off (mark 50%), and 37 of 49 go the right way. This missed our marks. The measurements disagree too: monoclinic ZrO2 has 3.45 J/m² by its heat of solution (Radha et al., 2009), and 1.93 by that of adsorbing water (Drazin and Castro, 2015). r²SCAN+rVV10's shifts of the outer atoms, against 18 from diffraction on TiO2, Al2O3, MgO and ZnO: 64% off on average (our mark is 40%), and 12 are too large in size; 16 of 18 have the right sign. This missed our marks. A search with twice the effort, from another seed, found a lower form, by over 0.02 J/m², in 0 of 40 bare films that keep their phase. The largest gain was 0.00 J/m², or 0% of their mean surface energy. The records give the forms so found, but a film with no such start may have missed as much."], "members": [{"member": "HfO2", "note": "It has left its phase, as it was cut, and its middle fits the monoclinic (P2₁/c) crystal. DFT relaxed no start in that phase.", "r²SCAN+rVV10": 336.4, "r²SCAN": 298.4, "PBEsol": 287.1, "LDA": 329.0, "one-shot HSE06": 274.4}, {"member": "ZrO2", "note": "It has left its phase, as it was cut, and its middle fits the monoclinic (P2₁/c) crystal.", "r²SCAN+rVV10": 301.3, "r²SCAN": 265.4, "PBEsol": 261.2, "LDA": 306.2, "one-shot HSE06": 250.6}, {"member": "Hf0.5Zr0.5O2", "note": "A film that we count as having left this phase is 0.99 J/m² lower in r²SCAN+rVV10. Its faces have over 11 μC/cm² of uncancelled charge. The relaxation of the film didn't fully settle, and a force of 0.03 eV/Å is left. The gap of the film is closed in r²SCAN+rVV10, so electrons may have moved between its faces or into empty states. Its k-mesh is then too coarse, so its energies and the vacuum's step are unsure, and no band edge is given. A triplet of the film was tried, and didn't converge. Any faces with which it leaves its phase are passed over, so its faces needn't be those that it has at other thicknesses.", "r²SCAN+rVV10": 457.4, "r²SCAN": 436.8, "PBEsol": 415.4, "LDA": 437.5}], "agreement": {"margin": 3.0, "all methods": {"on_each_member's_sign": {"agree": 3, "disagree": 0}, "on_each_pair's_order": {"agree": 3, "disagree": 0}}, "r²SCAN against r²SCAN+rVV10": {"on_each_member's_sign": {"agree": 3, "disagree": 0}, "on_each_pair's_order": {"agree": 3, "disagree": 0}, "mean_difference": -31.5, "mean_absolute_difference_as_percent_of_the_mean_size": 8.6, "mean_absolute_difference_in_changes_between_members_as_percent_of_their_mean_size": 11.1}, "PBEsol against r²SCAN+rVV10": {"on_each_member's_sign": {"agree": 3, "disagree": 0}, "on_each_pair's_order": {"agree": 3, "disagree": 0}, "mean_difference": -43.8, "mean_absolute_difference_as_percent_of_the_mean_size": 12.0, "mean_absolute_difference_in_changes_between_members_as_percent_of_their_mean_size": 5.9}, "LDA against r²SCAN+rVV10": {"on_each_member's_sign": {"agree": 3, "disagree": 0}, "on_each_pair's_order": {"agree": 3, "disagree": 0}, "mean_difference": -7.47, "mean_absolute_difference_as_percent_of_the_mean_size": 2.9, "mean_absolute_difference_in_changes_between_members_as_percent_of_their_mean_size": 15.9}, "one-shot HSE06 against r²SCAN+rVV10": {"on_each_member's_sign": {"agree": 2, "disagree": 0}, "on_each_pair's_order": {"agree": 1, "disagree": 0}, "mean_difference": -56.4, "mean_absolute_difference_as_percent_of_the_mean_size": 17.7, "mean_absolute_difference_in_changes_between_members_as_percent_of_their_mean_size": 32.2}}}, {"quantity": "the film's gap, in eV", "methods_and_checks": ["Single points, in VASP unless another code is named, on r²SCAN+rVV10 structures that the learned potential PET-MAD searched, at 0 K with static nuclei. One-shot HSE06 is HSE06's energy and levels on r²SCAN+rVV10's orbitals, without self-consistency. The crystals' ionisation energies in HSE06, one-shot or self-consistent, against 9 from photoemission on oxides and GaN: 7% off on average (our mark is 10%), and 3 are too large in size; the changes between them are 71% off (mark 50%), and 24 of 27 go the right way. This missed our marks. A search with twice the effort, from another seed, found a lower form, by over 0.02 J/m², in 0 of 40 bare films that keep their phase. The largest gain was 0.00 J/m², or 0% of their mean surface energy. The records give the forms so found, but a film with no such start may have missed as much. One-shot gaps are wider than self-consistent ones by 10% in TiO2, 32% in CeO2, and within 5% of them in our other compounds that had both."], "members": [{"member": "HfO2", "note": "It has left its phase, as it was cut, and its middle fits the monoclinic (P2₁/c) crystal. DFT relaxed no start in that phase.", "r²SCAN+rVV10": 4.21, "one-shot HSE06": 5.45}, {"member": "ZrO2", "note": "It has left its phase, as it was cut, and its middle fits the monoclinic (P2₁/c) crystal.", "r²SCAN+rVV10": 3.93, "one-shot HSE06": 5.14}, {"member": "Hf0.5Zr0.5O2", "note": "A film that we count as having left this phase is 0.99 J/m² lower in r²SCAN+rVV10. Its faces have over 11 μC/cm² of uncancelled charge. The relaxation of the film didn't fully settle, and a force of 0.03 eV/Å is left. The gap of the film is closed in r²SCAN+rVV10, so electrons may have moved between its faces or into empty states. Its k-mesh is then too coarse, so its energies and the vacuum's step are unsure, and no band edge is given. A triplet of the film was tried, and didn't converge. Any faces with which it leaves its phase are passed over, so its faces needn't be those that it has at other thicknesses."}], "agreement": {"margin": 0.05, "one-shot HSE06 against r²SCAN+rVV10": {"on_each_member's_sign": {"agree": 2, "disagree": 0}, "on_each_pair's_order": {"agree": 1, "disagree": 0}, "mean_difference": 1.22, "mean_absolute_difference_as_percent_of_the_mean_size": 30.1, "mean_absolute_difference_in_changes_between_members_as_percent_of_their_mean_size": 10.7}}}, {"quantity": "the vacuum's level beside the polarisation's negative face, over that beside its positive one, in eV", "methods_and_checks": ["Single points, in VASP unless another code is named, on r²SCAN+rVV10 structures that the learned potential PET-MAD searched, at 0 K with static nuclei. One-shot HSE06 is HSE06's energy and levels on r²SCAN+rVV10's orbitals, without self-consistency. It hasn't been checked against measurements. A search with twice the effort, from another seed, found a lower form, by over 0.02 J/m², in 0 of 40 bare films that keep their phase. The largest gain was 0.00 J/m², or 0% of their mean surface energy. The records give the forms so found, but a film with no such start may have missed as much."], "members": [{"member": "HfO2", "note": "It has left its phase, as it was cut, and its middle fits the monoclinic (P2₁/c) crystal. DFT relaxed no start in that phase.", "r²SCAN+rVV10": -0.02, "r²SCAN": -0.02, "PBEsol": -0.01, "LDA": -0.01}, {"member": "ZrO2", "note": "It has left its phase, as it was cut, and its middle fits the monoclinic (P2₁/c) crystal.", "r²SCAN+rVV10": 0.01, "r²SCAN": 0.01, "PBEsol": 0.0, "LDA": 0.01}, {"member": "Hf0.5Zr0.5O2", "note": "A film that we count as having left this phase is 0.99 J/m² lower in r²SCAN+rVV10. Its faces have over 11 μC/cm² of uncancelled charge. The relaxation of the film didn't fully settle, and a force of 0.03 eV/Å is left. The gap of the film is closed in r²SCAN+rVV10, so electrons may have moved between its faces or into empty states. Its k-mesh is then too coarse, so its energies and the vacuum's step are unsure, and no band edge is given. A triplet of the film was tried, and didn't converge. Any faces with which it leaves its phase are passed over, so its faces needn't be those that it has at other thicknesses.", "r²SCAN+rVV10": 4.47, "r²SCAN": 4.57, "PBEsol": 4.26, "LDA": 4.21}], "agreement": {"margin": 0.05, "all methods": {"on_each_member's_sign": {"agree": 1, "disagree": 0, "too_close_to_tell": 2}, "on_each_pair's_order": {"agree": 2, "disagree": 0, "too_close_to_tell": 1}}, "r²SCAN against r²SCAN+rVV10": {"on_each_member's_sign": {"agree": 1, "disagree": 0, "too_close_to_tell": 2}, "on_each_pair's_order": {"agree": 2, "disagree": 0, "too_close_to_tell": 1}, "mean_difference": 0.0333, "mean_absolute_difference_as_percent_of_the_mean_size": 2.2, "mean_absolute_difference_in_changes_between_members_as_percent_of_their_mean_size": 2.2}, "PBEsol against r²SCAN+rVV10": {"on_each_member's_sign": {"agree": 1, "disagree": 0, "too_close_to_tell": 2}, "on_each_pair's_order": {"agree": 2, "disagree": 0, "too_close_to_tell": 1}, "mean_difference": -0.07, "mean_absolute_difference_as_percent_of_the_mean_size": 5.1, "mean_absolute_difference_in_changes_between_members_as_percent_of_their_mean_size": 4.9}, "LDA against r²SCAN+rVV10": {"on_each_member's_sign": {"agree": 1, "disagree": 0, "too_close_to_tell": 2}, "on_each_pair's_order": {"agree": 2, "disagree": 0, "too_close_to_tell": 1}, "mean_difference": -0.0833, "mean_absolute_difference_as_percent_of_the_mean_size": 6.0, "mean_absolute_difference_in_changes_between_members_as_percent_of_their_mean_size": 6.0}}}]}